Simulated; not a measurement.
{"formula": "Zr3Pd4Sb4", "space_group": "I-42m", "property": "piezoelectric response", "method": {"name": "r²SCAN, from the Berry phases and stresses of strained cells, the Born charges and the vibrations at Γ, at 0 K", "program": "dft", "known_error": "In our tests of r²SCAN on three crystals like wurtzite, d₃₃ was 2 to 20% from the measured one, and a soft crystal's coefficients, or those whose electrons' and atoms' parts largely cancel, can be much further off."}, "notes": ["The coefficients are the independent ones of one domain, in Voigt's notation, with x along a and y in the plane of a and b. e is for a held strain, and d for a free crystal. Both change sign in the inverted crystal.", "The values leave out spin–orbit coupling."], "caution": "Some of these results are doubtful; see the notes after them.", "values": {"largest_longitudinal_e_C_per_m2": 0.09, "largest_longitudinal_d_pC_per_N": 0.8, "largest_shear_d_pC_per_N": 1.5, "size_of_hydrostatic_d_pC_per_N": 0.0, "largest_longitudinal_g_mV_m_per_N": 4.7, "largest_thickness_coupling_k2_percent": 0.0, "largest_shear_thickness_coupling_k2_percent": 0.1, "largest_clamped_film_e31f_C_per_m2": 0.09, "largest_harvesting_figure_GPa": 0.04, "e_C_per_m2": {"e14": 0.07, "e36": 0.09}, "d_pC_per_N": {"d14": 1.4, "d36": 1.5}, "elastic_constants_GPa": {"C11": 161, "C12": 88.1, "C13": 86.1, "C33": 160, "C44": 51.2, "C66": 57.2}}, "structure": {"cell": {"a": 6.347, "c": 12.518}, "sites": [["Zr", "2a", 0, 0, 0], ["Zr", "4d", 0, 0.5, 0.25], ["Pd", "8i", 0.2401, 0.2401, 0.1288], ["Sb", "4c", 0, 0.5, 0], ["Sb", "4e", 0, 0, 0.2604]], "relaxed_in": "r²SCAN", "starting_structure": "a calculated one from the Open Quantum Materials Database"}, "ground_state": {"method": "r²SCAN", "program": "dft", "energy_above_hull_meV_per_atom": 0, "magnetic_order": "none"}, "notes_on_the_results": {"notes": ["The longitudinal e is largest in size along (x, y, z) = (0.58, 0.58, 0.58), at +0.09 C/m². Of that, −0.04 comes from the electrons with the atoms held, and +0.13 from the atoms' shifts, to which the vibration at 202 cm⁻¹ (58% Zr and 38% Pd, by kinetic energy) gives +0.23.", "A plate's most nearly longitudinal thickness vibration has a coupling k² of under 0.1%, however the plate is cut. A shear thickness vibration's k² is up to 0.1%, with the normal along (x, y, z) = (0.69, 0.00, 0.72). Its motion is along (x, y, z) = (0.00, 1.00, 0.00), with an e of 0.08 C/m² in size and a stiffness at zero field of 54.1 GPa. The static permittivity along that normal is 19.9.", "In a film that its substrate holds in the plane, the transverse coefficient e₃₁,f, which is the charge on its faces for a stretch in the plane, is up to 0.09 C/m² in size, with the film's normal along (x, y, z) = (0.50, 0.50, 0.70). With that normal, e₃₁,f is −0.09 C/m² for a stretch along (x, y, z) = (0.71, −0.71, 0.00), against −0.06 for one across that. Of the −0.09, +0.04 comes from the electrons with the atoms held, and −0.13 from the atoms' shifts, to which the vibration at 200 cm⁻¹ (60% Zr and 40% Pd, by kinetic energy) gives −0.18. The harvesting figure e₃₁,f²/ε is under 0.1 GPa.", "In size, the largest longitudinal d is 0.8 pC/N, along (x, y, z) = (0.58, 0.58, 0.58). The largest voltage coefficient g of a plate with electrodes on its faces, which is d over the free crystal's permittivity, both along its normal, is 4.7 mV m/N, along (x, y, z) = (0.58, 0.58, 0.58). The largest shear coefficient of any cut is 1.5 pC/N in size, with the field along c, and the shear in the plane normal to the field. The crystal isn't polar, so an equal pressure on all sides gives no polarisation.", "No total e here reaches 0.1 C/m², and two programs' values can differ by 0.02 C/m², so e and the figures that follow from it are rough.", "The remaining notes are on the crystal's structure and ground state.", "Without spin–orbit coupling, a narrow gap in r²SCAN of a compound of Sb, Te, Hg or Tl can be too wide as well as too narrow."]}, "run_times": {"this_property": ["r²SCAN DFPT Γ-point phonons, permittivity and Born charges with their ground state (11 atoms, 5×5×5 k-mesh, further k-points of its own for the field's response): 79 s on 16 vCPUs (AMD EPYC).", "r²SCAN single point with Berry-phase polarisation, 3 runs (11 atoms, 6×6×6 k-mesh): 41 to 59 s each on 4 vCPUs (Intel Xeon), summing to 2.6 min.", "r²SCAN single point with Berry-phase polarisation, 2 runs (11 atoms, 6×6×6 k-mesh): 22 to 42 s each on 16 vCPUs (Intel Xeon).", "Together these used 49 vCPU-minutes."]}}